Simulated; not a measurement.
{"subject": "Diffusion of one Ir adatom on Au(100)", "series": ["Adatoms on Au(100), in which the adatom changes", "Ir adatoms on metals' fcc (100) faces, in which the substrate's metal changes"], "substrate": "The cell has Au₈₀ and one adatom, in 11.60 × 11.60 Å at 90°, and is 23.7 Å high. It was cut from the fcc crystal (a = 4.101 Å in r²SCAN+rVV10), with close-packed rows along x, and its lowest 32 atoms are held. The clean slab was relaxed in each semilocal method, also from one random shake, which found nothing lower by over 0.02 eV. No other reconstruction was tried, whatever the real face does.", "method": {"r²SCAN+rVV10": "Plane-wave PAW in the DFT code, with a cutoff of 570 eV (the middle of a smooth one), 3 × 3 k-points centred on Γ, Gaussian smearing of 0.15 eV extrapolated to zero, and a dipole correction. Spin is collinear, with a free moment. Each site and saddle is converged to 0.03 eV/Å on DFT's own forces, and each saddle's DFT curvature along its path is negative or nearly zero, unless a doubt says otherwise. Forces had an SCF tolerance of 1e-6 eV an atom, which is looser than the default. Each energy had the default, and the program's search for lower electronic states.", "PBEsol": "Converged in the same way at its own lattice constant (-0.4%), with a cutoff of 420 eV. Its points began at r²SCAN+rVV10's, and it had no search of its own for other sites or paths.", "RPBE": "Converged in the same way at its own lattice constant (+2.4%), with a cutoff of 420 eV. Its points began at r²SCAN+rVV10's, and it had no search of its own for other sites or paths.", "search": "The learned potential PET-MAD-S v1.6.0 and then PET-OMat-S v1.0.0, corrected to this case's 18 r²SCAN+rVV10 points, proposed the structures. From 5 unlike places it found 1 site and traced 1 path between sites, and 2 exchanges with one surface atom, of which DFT followed the lowest if it came within about 0.6 eV of the hops. Every energy here is DFT's, but which sites a saddle joins, and the stability of each point in other directions, rest on that corrected potential.", "left_out": "The energies have no zero-point or thermal part, and no spin–orbit coupling. The cell is neutral, and the surface has no defects but those named."}, "known_errors": ["Against 87 measured barriers on flat faces, mostly of metals, r²SCAN+rVV10's median error is 26% (0.08 eV), more often too high than too low, which misses our mark of 20%. Between cases that share an adatom or a substrate and differ by over 0.1 eV, it has the right order in 169 of 186 pairs, with a mean error of 47% of the mean difference. The measurements have errors too, and those of different laboratories sometimes differ severalfold. On the 67 that all three have, the median errors are 25% in r²SCAN+rVV10, 26% in PBEsol and 19% in RPBE.", "Against 26 measured adsorption energies of metal atoms, nearly all on metals, r²SCAN+rVV10's median error is 26% (0.53 eV; always guessing the measured median gives 15%), and it binds too strongly in 21. That misses our mark of 10%.", "A harder search from other starts, begun on another potential, was made for 24 random cases of this sort. It changed none of 31 barriers by over 0.03 eV, and 2 more had a value in only one of the searches. Rearranged structures are only met by chance, and it met one over 0.1 eV below the usual search's lowest in 1 of those cases. In one its lowest site was 1.6 eV (20%) higher.", "In 15 random cases on flat metals, two more layers with a finer k-mesh and more vacuum changed barriers by a mean of 0.01 eV (2% of their mean size) and at most 0.03 eV, and adsorption energies by a mean of 0.04 eV (1% or less of their mean size) and at most 0.14 eV. In 1 case the larger cell gave no barrier. In one more the two cells' lowest sites were unlike structures, 2.8 eV apart.", "In 11 random cases on flat metals, a wider cell changed barriers by a mean of 0.01 eV (3% of their mean size) and at most 0.07 eV, and adsorption energies by a mean of 0.04 eV (1% of their mean size) and at most 0.11 eV. In one more the two cells' lowest sites were unlike structures, 1.1 eV apart."], "meanings": "An adsorption energy is from the clean slab and the free atom, and is negative where the atom binds. A barrier for hopping is the highest saddle on the lowest route that was found from the adatom's lowest site to a copy of it, less that site's energy. A structure counts as rearranged, and not as a site, if an atom of the slab has left its place, or if the adatom lies over 2 Å below where it would touch the slab from above (by covalent radii). In an exchange the adatom takes a surface atom's place, and that atom becomes the adatom. Its barrier also counts from the lowest site.", "doubts": ["Some of these results are doubtful; see the notes after them."], "energies_eV": {"barrier for hopping, in the easiest direction": {"r²SCAN+rVV10": 1.422, "PBEsol": 1.669, "RPBE": 1.399}, "barrier for exchange with a surface atom": {"r²SCAN+rVV10": 0.145, "PBEsol": 0.155, "RPBE": 0.064}, "adsorption energy": {"r²SCAN+rVV10": -4.563, "PBEsol": -5.342, "RPBE": -3.801}, "adsorption energy in the rearranged structure": {"r²SCAN+rVV10": -5.326}}, "agreement_between_methods": ["The barrier for hopping spans 0.270 eV among these 3 methods, or 18% of their mean size.", "The adsorption energy spans 1.541 eV among these 3 methods, or 34% of their mean size.", "Of the easiest hop and exchange, exchange is lower in r²SCAN+rVV10, PBEsol and RPBE.", "They agree on the sign of each energy that more than one of them gives."], "rates_per_second": {"about": "At 25, 100, 250 and 400 °C, for crossing one copy of that saddle from the site that its barrier counts from, by transition-state theory with no tunnelling or recrossing. Every method takes r²SCAN+rVV10's prefactors, which treat the adatom alone, on a held slab, as a quantum harmonic oscillator. The prefactors haven't been checked against measurements, and an error of 0.1 eV in a barrier changes a rate 49-fold at 25 °C and 5.6-fold at 400 °C.", "hopping, in the easiest direction": {"prefactor": "3.5e12, 3.5e12, 3.5e12, 3.5e12 (from vibrations of 3.2, 3.4 and 3.4 THz at the site, and 3.1 and 3.4 THz across the saddle)", "r²SCAN+rVV10": "3.2e-12, 2.2e-7, 7.0e-2, 7.9e1", "PBEsol": "2.2e-16, 1.0e-10, 2.9e-4, 1.1e0", "RPBE": "7.9e-12, 4.5e-7, 1.2e-1, 1.2e2", "fastest_over_slowest": "3.7e4, 4.4e3, 4.0e2, 1.1e2"}, "exchange with a surface atom": {"prefactor": "3.5e12, 3.5e12, 3.5e12, 3.5e12 (assumed to be that for hopping in the easiest direction, so these rates may be tenfold off or more)", "note": "The barrier is under 3 kT from 25 °C in RPBE, and from 400 °C in r²SCAN+rVV10 and PBEsol. The motion is then no longer by separate hops, and the rate is only a scale.", "r²SCAN+rVV10": "1.2e10, 3.9e10, 1.4e11, 2.9e11", "PBEsol": "8.5e9, 2.8e10, 1.1e11, 2.4e11", "RPBE": "2.9e11, 4.8e11, 8.5e11, 1.2e12", "fastest_over_slowest": "35, 17, 7.5, 4.8"}}, "routes_in_r²SCAN+rVV10": {"barrier for hopping, in the easiest direction": "Routes of this height span the whole plane. On the corrected potential one of them has 1 move, of 2.9 Å, and advances by (-2.9, 0.0) Å.", "barrier for exchange with a surface atom": "On the corrected potential the Au atom that is pushed out ends 3.9 Å from where the adatom was."}, "sites_and_saddles_in_r²SCAN+rVV10": {"lowest site": {"place": "a fourfold hollow", "nearest_neighbours_A": "4 Au at 2.59", "height_over_the_clean_slab's_outermost_atom_A": 1.29, "most_displaced_atom_of_the_slab": "Au, by 0.24 Å", "adatom's_Bader_charge_e": 0.02, "adatom's_Hirshfeld_moment_muB": 1.29, "cell's_moment_muB": 1.4, "change_in_the_work_function_eV": -0.05, "atoms_around_the_adatom_A": "Ir 0.00 0.00 0.00; Au 1.61 1.61 -1.23; Au 1.61 -1.62 -1.23; Au -1.62 1.61 -1.23; Au -1.62 -1.61 -1.23; Au 0.00 0.00 -3.15"}, "saddle of the hop": {"energy_over_the_lowest_site_eV": 1.422, "place": "a bridge", "nearest_neighbours_A": "2 Au at 2.53", "height_over_the_clean_slab's_outermost_atom_A": 1.89, "most_displaced_atom_of_the_slab": "Au, by 0.24 Å", "adatom's_Bader_charge_e": 0.06, "adatom's_Hirshfeld_moment_muB": 1.92, "cell's_moment_muB": 2.02, "change_in_the_work_function_eV": -0.2, "adatom's_rough_share_of_the_motion_along_the_path": 0.9, "atoms_around_the_adatom_A": "Ir 0.00 0.00 0.00; Au 0.00 1.69 -1.89; Au 0.00 -1.69 -1.89; Au -2.90 -1.44 -1.86; Au 2.90 -1.44 -1.86; Au 2.90 1.44 -1.86; Au -2.90 1.44 -1.86; Au 1.42 0.00 -3.90; Au -1.42 0.00 -3.90"}, "saddle of the exchange": {"energy_over_the_lowest_site_eV": 0.145, "nearest_neighbours_A": "3 Au at 2.55, 1 Au at 2.66, 1 Au at 2.71", "height_over_the_clean_slab's_outermost_atom_A": 0.86, "most_displaced_atom_of_the_slab": "Au, by 1.02 Å, with its neighbours 1 Ir at 2.55, 1 Au at 2.65, 1 Au at 2.66, 1 Au at 2.83 Å", "adatom's_Bader_charge_e": 0.02, "adatom's_Hirshfeld_moment_muB": 1.03, "cell's_moment_muB": 1.14, "change_in_the_work_function_eV": 0.07, "adatom's_rough_share_of_the_motion_along_the_path": 0.4, "atoms_around_the_adatom_A": "Ir 0.00 0.00 0.00; Au 1.91 -1.48 -0.81; Au -1.48 1.92 -0.81; Au -1.79 -1.80 -0.29; Au 1.80 1.80 -0.76; Au 0.19 0.19 -2.70; Au -2.66 0.25 -2.82; Au 0.25 -2.66 -2.83"}, "end of the exchange": {"nearest_neighbours_A": "1 Au at 2.62, 2 Au at 2.72, 2 Au at 2.75, 2 Au at 2.80, 2 Au at 3.02", "height_over_the_clean_slab's_outermost_atom_A": -0.27, "most_displaced_atom_of_the_slab": "Au, by 2.42 Å, with its neighbours 1 Ir at 2.62, 2 Au at 2.70, 1 Au at 2.76 Å", "place": "in the place of the atom that it pushed out", "adatom's_Bader_charge_e": 0.01, "adatom's_Hirshfeld_moment_muB": 0.0, "change_in_the_work_function_eV": -0.01, "atoms_around_the_adatom_A": "Ir 0.00 0.00 0.00; Au -1.34 -1.34 1.81; Au 1.44 1.43 -1.81; Au -1.48 -1.48 -1.74; Au -1.49 1.44 -1.80; Au 1.44 -1.49 -1.80; Au -0.03 2.78 0.26; Au 2.78 -0.03 0.27; Au -3.00 0.15 0.29; Au 0.15 -3.00 0.29; Au -0.02 -0.02 -3.84; Au 2.88 2.88 0.27; Au -2.94 2.97 0.28; Au 2.97 -2.94 0.28"}}, "clean_surface": {"work_function_eV": {"r²SCAN+rVV10": 5.12, "PBEsol": 5.16, "RPBE": 4.89}, "top_layer's_d_band_centre_from_the_Fermi_level_eV": {"r²SCAN+rVV10": {"Au": -3.55}}}, "free_atom": {"moment_muB": {"r²SCAN+rVV10": 3.0, "PBEsol": 3.0, "RPBE": 3.0}}, "notes_on_the_results": {"doubts": ["The search met a structure in which the atom has gone beneath the surface, or displaced or reacted with its atoms, and which is 0.76 eV lower in r²SCAN+rVV10. So any barriers are those of a metastable adatom. In r²SCAN+rVV10 that structure is the exchange's end.", "The methods give the adatom unlike spins at its lowest site, with 1.3 μB in r²SCAN+rVV10, 0.0 μB in PBEsol and 0.8 μB in RPBE."]}, "run_times": ["r²SCAN+rVV10 relaxation of a bulk metal in the DFT code (1 atoms): 8 s on 8 vCPUs (AMD EPYC).", "r²SCAN+rVV10 relaxation of a clean slab (80 atoms): 464 s on 16 vCPUs (AMD EPYC).", "search for sites and paths on the learned potential PET-MAD-S v1.6.0 (81 atoms): 557 s on 8 vCPUs (AMD EPYC).", "r²SCAN+rVV10 single points that steer the search in the DFT code, 4 runs (81 atoms): 23 to 38 s each on one H100.", "search for sites and paths on the learned potential PET-OMat-S v1.0.0, corrected to the DFT points so far, 2 runs (81 atoms): 148 to 184 s each on 8 vCPUs (AMD EPYC, Intel Xeon).", "r²SCAN+rVV10 points that settle a minimum, and its search for lower states, in the DFT code, 2 runs (81 atoms): 65 to 69 s each on one H100.", "r²SCAN+rVV10 points that settle a saddle, and its search for lower states, in the DFT code, 2 runs (81 atoms): 83 to 109 s each on one H100.", "r²SCAN+rVV10 single point of a clean slab, with the search for lower states, in the DFT code (80 atoms): 36 s on one H100.", "r²SCAN+rVV10 states of a free atom in the DFT code (1 atoms): 242 s on 8 vCPUs (AMD EPYC).", "r²SCAN+rVV10 single points for the adatom's vibrations in the DFT code, 2 runs (81 atoms): 77 to 88 s each on one H100.", "PBEsol relaxation of a bulk metal in the DFT code (1 atoms): 7 s on 8 vCPUs (AMD EPYC).", "PBEsol relaxation of a clean slab, 2 runs (80 atoms): 29 to 380 s each on 16 vCPUs (AMD EPYC, Intel Xeon).", "PBEsol single point of a clean slab, with the search for lower states, in the DFT code (80 atoms): 315 s on 16 vCPUs (Intel Xeon).", "PBEsol states of a free atom in the DFT code (1 atoms): 30 s on 8 vCPUs (AMD EPYC).", "PBEsol points that settle a minimum, and its search for lower states, in the DFT code (81 atoms): 49 s on one H100.", "PBEsol points that settle a saddle, and its search for lower states, in the DFT code, 2 runs (81 atoms): 42 to 47 s each on one H100.", "RPBE relaxation of a bulk metal in the DFT code (1 atoms): 7 s on 8 vCPUs (AMD EPYC).", "RPBE relaxation of a clean slab, 2 runs (80 atoms): 28 to 1,158 s each on 16 vCPUs (AMD EPYC, Intel Xeon).", "RPBE single point of a clean slab, with the search for lower states, in the DFT code (80 atoms): 595 s on 16 vCPUs (Intel Xeon).", "RPBE states of a free atom in the DFT code (1 atoms): 49 s on 8 vCPUs (AMD EPYC).", "RPBE points that settle a minimum, and its search for lower states, in the DFT code (81 atoms): 46 s on one H100.", "RPBE points that settle a saddle, and its search for lower states, in the DFT code, 2 runs (81 atoms): 47 to 88 s each on one H100."]}